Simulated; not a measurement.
{"formula": "Ca10Ge16B6O51", "space_group": "Pba2", "property": "relaxed structure and ground state", "method": {"name": "LAK", "program": "VASP 6.6.1", "in_general": "The crystal is relaxed with density functional theory in VASP, a plane-wave PAW code, using LAK, a meta-GGA functional, with spin. DFT starts from a learned potential's guess (PET-MAD or PET-OMat) where that lies near the starting structure, and from the starting structure too where the guess goes far. A few collinear magnetic orders are tried wherever a moment survives, and the relaxation keeps the starting symmetry unless such an order lowers it. All this is at 0 K, for perfectly ordered crystals, without zero-point energy, spin–orbit coupling, a Hubbard U or long-range dispersion forces. VASP gives the energies, forces and stresses, and our own optimiser moves the atoms and the cell, with the stress corrected for the finite cutoff."}, "values": {"volume_Å3_per_atom": 11.57, "density_g_per_cm3": 4.22, "formation_energy_eV_per_atom": -2.431, "band_gap_eV": 3.75, "least_direct_gap_eV": 3.81, "magnetic_order": "none"}, "structure": {"cell": {"a": 15.23, "b": 26.56, "c": 4.749}, "sites": [["Ca", "4c", 0.0076, 0.0992, 0], ["Ca", "4c", 0.1156, 0.7956, 0.0119], ["Ca", "4c", 0.1382, 0.6461, 0.9989], ["Ca", "4c", 0.1464, 0.2238, 0.0129], ["Ca", "4c", 0.2445, 0.9243, 0.0291], ["Ge", "4c", 0.0097, 0.7155, 0.513], ["Ge", "4c", 0.0406, 0.4227, 0.5171], ["Ge", "4c", 0.0809, 0.3465, 0.0183], ["Ge", "4c", 0.107, 0.9938, 0.5096], ["Ge", "4c", 0.1472, 0.5251, 0.5146], ["Ge", "4c", 0.1889, 0.1299, 0.5181], ["Ge", "4c", 0.2153, 0.0494, 0.0172], ["Ge", "4c", 0.2159, 0.3233, 0.5227], ["B", "4c", 0.0196, 0.1782, 0.4811], ["B", "4c", 0.1226, 0.8809, 0.4893], ["B", "4c", 0.2006, 0.7229, 0.5506], ["O", "2a", 0, 0, 0.6745], ["O", "4c", 0.0023, 0.3823, 0.7878], ["O", "4c", 0.0053, 0.2282, 0.3247], ["O", "4c", 0.0171, 0.6681, 0.2533], ["O", "4c", 0.0248, 0.1813, 0.7728], ["O", "4c", 0.0492, 0.8541, 0.3606], ["O", "4c", 0.0575, 0.5561, 0.3513], ["O", "4c", 0.0674, 0.289, 0.7869], ["O", "4c", 0.1031, 0.1588, 0.3312], ["O", "4c", 0.106, 0.47, 0.6815], ["O", "4c", 0.1113, 0.4011, 0.2467], ["O", "4c", 0.1114, 0.7184, 0.6972], ["O", "4c", 0.1116, 0.041, 0.2456], ["O", "4c", 0.1157, 0.9345, 0.3414], ["O", "4c", 0.1283, 0.8822, 0.7806], ["O", "4c", 0.145, 0.0915, 0.787], ["O", "4c", 0.1476, 0.302, 0.2492], ["O", "4c", 0.1769, 0.364, 0.7876], ["O", "4c", 0.1846, 0.9938, 0.7873], ["O", "4c", 0.1871, 0.5652, 0.7843], ["O", "4c", 0.2004, 0.7226, 0.2604], ["O", "4c", 0.2021, 0.8574, 0.3392], ["O", "4c", 0.2213, 0.5044, 0.2491], ["O", "4c", 0.239, 0.7698, 0.6964], ["O", "4c", 0.2456, 0.6034, 0.2497], ["O", "4c", 0.2478, 0.1785, 0.6946]], "relaxed_in": "LAK", "starting_structure": "a measured one from the Crystallography Open Database", "before_relaxation": {"space_group": "Pba2", "cell": {"a": 15.119, "b": 26.338, "c": 4.714}, "sites": [["Ca", "4c", 0.0071, 0.0986, 0], ["Ca", "4c", 0.1161, 0.7956, 0.0095], ["Ca", "4c", 0.138, 0.6457, 0.9988], ["Ca", "4c", 0.1468, 0.2235, 0.0119], ["Ca", "4c", 0.2459, 0.9247, 0.0261], ["Ge", "4c", 0.0088, 0.7155, 0.5107], ["Ge", "4c", 0.0412, 0.4223, 0.517], ["Ge", "4c", 0.0807, 0.3461, 0.018], ["Ge", "4c", 0.1074, 0.9942, 0.511], ["Ge", "4c", 0.147, 0.5252, 0.5138], ["Ge", "4c", 0.1885, 0.1293, 0.5162], ["Ge", "4c", 0.2154, 0.0493, 0.0168], ["Ge", "4c", 0.2147, 0.3232, 0.5212], ["B", "4c", 0.0198, 0.1785, 0.4807], ["B", "4c", 0.1249, 0.8808, 0.4898], ["B", "4c", 0.2007, 0.7227, 0.5388], ["O", "2a", 0, 0, 0.6728], ["O", "4c", 0.0018, 0.3822, 0.7872], ["O", "4c", 0.0064, 0.2285, 0.3211], ["O", "4c", 0.0176, 0.6677, 0.2529], ["O", "4c", 0.0253, 0.1812, 0.7718], ["O", "4c", 0.0499, 0.854, 0.3587], ["O", "4c", 0.057, 0.5561, 0.3537], ["O", "4c", 0.0675, 0.2891, 0.7823], ["O", "4c", 0.1031, 0.158, 0.3273], ["O", "4c", 0.1071, 0.47, 0.6805], ["O", "4c", 0.1112, 0.4007, 0.2461], ["O", "4c", 0.1114, 0.7183, 0.6914], ["O", "4c", 0.1118, 0.0413, 0.2458], ["O", "4c", 0.1161, 0.9351, 0.3399], ["O", "4c", 0.1291, 0.8822, 0.7827], ["O", "4c", 0.1448, 0.0909, 0.7845], ["O", "4c", 0.1466, 0.3016, 0.2507], ["O", "4c", 0.1763, 0.3639, 0.7859], ["O", "4c", 0.1844, 0.9942, 0.7861], ["O", "4c", 0.1877, 0.5651, 0.7825], ["O", "4c", 0.2009, 0.7224, 0.2555], ["O", "4c", 0.2032, 0.8576, 0.3379], ["O", "4c", 0.2208, 0.5046, 0.2487], ["O", "4c", 0.2399, 0.7699, 0.6934], ["O", "4c", 0.2451, 0.6028, 0.2493], ["O", "4c", 0.2478, 0.1779, 0.6922]]}}, "measured": ["The calculation began from the structure of COD 4326211 (Inorganic Chemistry, 2011, doi:10.1021/ic2008254)."], "notes_on_the_results": {"notes": ["Relaxed Ca₁₀Ge₁₆B₆O₅₁: space group Pba2, 166 atoms in the primitive cell, 11.57 Å³ per atom, 4.22 g/cm³", "Neighbours: Ca1 and Ca3 have 8 O (7 at 2.28 to 2.66 and 1 at 3.06 to 3.17 Å) [more O from 3.39 Å]. Ca2 has 8 O at 2.45 to 2.62 Å. Ca4 has 8 O at 2.36 to 2.61 Å. Ca5 has 8 O (7 at 2.31 to 2.51 and 1 at 3.06 Å). Ge1, Ge2, Ge4, Ge5, Ge6 and Ge8 have 4 O at 1.76 to 1.82 Å [GeO₄ tetrahedron, angles 102 to 122°]. Ge3 and Ge7 have 6 O at 1.87 to 1.93 Å [GeO₆ octahedron, angles 84 to 96°]. B1, B2 and B3 have 4 O at 1.38 to 1.59 Å. O1 has 2 Ge at 1.82 Å (129° apart) and 2 Ca at 3.06 Å. O2, O4, O8, O11, O13, O16, O17, O18, O19, O20, O23 and O25 have 2 Ge at 1.76 to 1.93 Å (120 to 126° apart) and 1 Ca at 2.28 to 2.51 Å. O3, O9, O12, O14, O22, O24 and O26 have 1 B at 1.53 to 1.59 Å, 1 Ge at 1.76 to 1.78 Å (B–O–Ge 121 to 127°) and 2 Ca at 2.39 to 2.66 Å. O5, O15 and O21 have 1 B at 1.38 to 1.39 Å and 3 Ca at 2.37 to 2.61 Å. O6 has 2 B at 1.46 and 1.47 Å (132° apart) and 2 Ca at 2.28 and 2.49 Å. O7 and O10 have 2 Ge at 1.77 to 1.78 Å (126 to 127° apart) and 1 Ca at 3.06 to 3.17 Å. The shortest Ca–B distance is 3.09 Å, Ge–Ge 3.17 Å, Ca–Ge 3.34 Å and Ca–Ca 3.37 Å.", "Formation energy: −2.431 eV per atom, from fcc Ca (space group Fm-3m), Ge (space group Fd-3m), α-rhombohedral B (space group R-3m) and O₂ molecules.", "Magnetism: no moments survive from a start with parallel spins.", "Band gap (LAK): 3.75 eV, indirect, from the zone-boundary point k = (0, 0, 0.5) to Γ. The least direct gap is 3.81 eV, at Γ. Here k is in the reciprocal axes of the conventional cell."]}, "run_times": {"this_calculation": ["The learned potential PET-MAD, first guess at the structure, which DFT may not use (166 atoms): 63 s on 4 vCPUs (Intel Xeon).", "VASP, LAK single point, 2 runs (166 atoms): 4.2 h (12 k-points) and 4.4 h (4 k-points, spin-polarised, light settings) on 16 vCPUs (AMD EPYC).", "The learned potential PET-OMat, finite-difference Hessian to precondition DFT's relaxation (166 atoms): 79 s on 4 vCPUs (Intel Xeon).", "VASP, LAK relaxation (166 atoms, 4 k-points, 11 steps): 7.9 h on 32 vCPUs (AMD EPYC).", "VASP, LAK single point with band energies (166 atoms, 8 k-points, bands at 50 k-points): 8.7 h on 32 vCPUs (AMD EPYC).", "Together these used 669 vCPU-hours."]}}